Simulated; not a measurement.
{"film": "amorphous SiO₂ of low density", "guest": "V", "charge": "+1", "method": "Plane-wave PAW DFT in our DFT code, at Γ, in fixed periodic cells with one added atom of the guest. Many starts were proposed by a learned potential, and r²SCAN found every structure here, with a cutoff of 330 eV, coarse grids and a held total spin. Energies are single points at those structures, with a free spin and the program's search for lower electronic states, in r²SCAN, r²SCAN+rVV10 and PBEsol at 570 eV, and in HSE06 and DD-PBE0 at 510 eV. (The cutoffs are smooth, and the program's warnings quote their upper ends, 10% higher.) Another method may prefer another site, spin or path than r²SCAN's. DD-PBE0 is PBE0 with 1/ε∞ of exact exchange, here 0.51. A full shell with a wide gap was tested for a magnetic state only in r²SCAN. There is no spin–orbit coupling, and no thermal or zero-point term. A cell's highest filled and lowest empty Kohn–Sham levels are given where they lie at the guest, shifted for its images, which can put them outside the gap.", "cells": "The film is modelled by 5 periodic cells, with no surface, which were chosen from 12 for a low energy and a wide gap. Each was built from chosen groups, with no dangling bond, by Wooten, Winer and Weaire's bond switching on our own rough springs, at a chosen 1.8 g/cm³, so its chemistry is assumed, and a deposited film has more defects. The learned potential PET-MAD-S 1.6 then relaxed each, with or without a brief anneal, and kept whichever of 60 or more local disturbances lowered it, and r²SCAN+rVV10 relaxed it to zero stress. This record uses 2 of them.", "check_against_measurements": "This film and charge haven't been checked. In the method's main check, which it missed, singly charged ions' barriers in SiO₂ and As₂Se₃ were about a quarter too low. Six looser comparisons were from 56% too low to 31% too high, and four disputed or doubtful measurements were missed by factors of 2 to 9.", "known_errors": "Cells' barriers scatter by a median 21% of their mean. A missed chain leaves a barrier too high, and a missed site too low. Searched twice as hard from another seed, 11 barriers under 2.8 eV moved by a mean of 7% (37% at worst). Higher ones are usually too high: 11 moved by a mean of 12% (39% at worst), mostly downwards. The RPA, at r²SCAN's structures, differed from 113 full shells' barriers by a mean of 4%, and VASP's r²SCAN from 14 barriers by 1%. In cells four times as large, 9 barriers at charge +1 moved by a mean of 1.4%, and 3 other saddles weren't found again. Real films have rarer and deeper traps, and other defects, than a few small cells do.", "film_alone": {"atoms_in_a_cell": {"Si": 36, "O": 72}, "density_g_per_cm3": 1.97, "r²SCAN_permittivity_at_Γ_as_a_median_of_three_cells": {"static": 3.31, "optical": 1.98}, "gap_at_Γ_eV": {"r²SCAN": 6.48, "r²SCAN+rVV10": 6.36, "PBEsol": 5.73, "HSE06": 7.53, "DD-PBE0": 10.99}}, "definitions": "A cell's barrier is the highest top on the lowest chain of hops found that takes the guest from its lowest site to a site at least 10 Å away, and counts from the lowest site. The search, in r²SCAN, pulled the guest from the low sites in many directions, ran elastic bands between some of them, converged the saddles that mattered, and relaxed to both sides of each. The other methods were run only at the first site and r²SCAN's one or two highest tops, so they can miss their own highest. It's that atom's own barrier, with no field and no other defect. The charge is the whole cell's, and the barrier has no correction for its images. The film's strain energy is that of its atoms as they stand, with the guest taken away, over the untouched film. Its lasting change compares the last site with the first, each emptied and relaxed. Two of the film's atoms count as bonded up to 0.33 Å over their covalent radii's sum, unless both are Si, Ge, B or P and they share two or more N, O or C neighbours. A bond is listed as broken or made only if their distance also changes by over 0.5 Å, and a metal's contacts with metals, Si or Ge aren't listed.", "this_charge's_mean_energy_over_the_stablest_at_mid-gap_eV": {"r²SCAN": 0.0, "HSE06": 0.0}, "mean_barrier_eV": {"r²SCAN": 1.03, "r²SCAN+rVV10": 1.04, "PBEsol": 1.14, "HSE06": 0.96, "DD-PBE0": 0.93}, "methods_spread_percent_of_r²SCAN's": 20, "methods_agree_on_the_cells'_order": true, "rates": {"about": "log₁₀ of the rate a second of such a move, from each method's mean barrier, with an assumed prefactor of 10¹³ a second, no field, and the film and the charge unchanged. An error of 0.2 eV is 1.5 powers of ten at 400 °C.", "100 °C": {"r²SCAN": -0.9, "r²SCAN+rVV10": -1.0, "PBEsol": -2.4, "HSE06": 0.0, "DD-PBE0": 0.4, "r²SCAN's_slowest_and_fastest_cells": [-1.6, -0.2]}, "400 °C": {"r²SCAN": 5.3, "r²SCAN+rVV10": 5.2, "PBEsol": 4.5, "HSE06": 5.8, "DD-PBE0": 6.0, "r²SCAN's_slowest_and_fastest_cells": [4.9, 5.7]}}, "by_cell": {"cell 1": {"search": "152 pulls and 6 bands met 85 sites and 19 converged saddles, in 4,926 force calls, of which the last 3,748 gained little or nothing.", "barrier_eV": {"r²SCAN": 0.97, "r²SCAN+rVV10": 0.96, "PBEsol": 1.12, "HSE06": 0.97, "DD-PBE0": 0.92}, "r²SCAN": {"lowest_site": {"film's_bonds_changed": "none", "neighbours_Å": "O 2.25, O 2.25, O 2.26, O 2.29", "guest's_Bader_charge_e": 0.94, "cell's_moment_μB": 4.0, "guest's_Hirshfeld_moment_μB": 3.56, "highest_filled_level": {"over_the_film's_valence_edge_eV": 3.51, "share_on_the_guest": 0.85}, "film's_strain_energy_eV": 0.63, "atoms_within_3.6_Å_of_the_guest_xyz": "O -1.70 1.08 1.00; O 1.64 0.94 1.23; O 2.00 -0.93 -0.46; O -0.97 -0.66 -1.97; Si 2.81 0.32 0.27; Si -2.45 0.06 -1.99; O -2.06 1.60 -1.86; O 0.58 -2.72 -1.60; O -3.17 -0.41 -0.60; Si -3.24 0.50 0.73; Si -1.50 2.71 1.32; Si -0.48 -2.06 -2.64; O 0.01 2.92 1.82; Si 2.14 -2.34 -1.35; Si 1.37 2.21 2.27; O 3.12 1.37 -0.91"}, "highest_top": {"distance_from_the_lowest_site_Å": 9.3, "film's_bonds_changed_since_then": "none", "neighbours_Å": "O 2.21, O 2.35, O 2.37, O 2.47, O 2.68", "guest's_Bader_charge_e": 0.98, "cell's_moment_μB": 4.0, "guest's_Hirshfeld_moment_μB": 3.49, "highest_filled_level": {"over_the_film's_valence_edge_eV": 3.79, "share_on_the_guest": 0.82}, "lowest_empty_level": {"over_the_film's_valence_edge_eV": 5.13, "share_on_the_guest": 0.8}, "film's_strain_energy_eV": 0.74, "atoms_within_3.6_Å_of_the_guest_xyz": "O -0.93 -1.20 -1.62; O 0.98 -1.40 1.62; O -1.12 1.08 1.79; O -0.78 2.30 -0.46; O 1.17 2.11 1.16; Si -0.43 2.40 1.13; Si -0.82 -2.63 -0.80; O -1.60 -2.43 0.61; O 0.75 -2.94 -0.50; O 2.97 0.80 -0.31; Si 1.74 -2.59 0.75; Si 2.57 2.26 0.31; Si -1.25 -0.83 -3.21"}, "hops": [{"top_eV": 0.59, "neighbours_at_the_top_Å": "O 2.18, O 2.28, O 2.36, O 2.57, O 2.76", "next_site_eV": 0.17, "neighbours_there_Å": "O 2.24, O 2.26, O 2.30, O 2.31, O 2.79", "guest_moves_Å": 1.9, "film's_largest_move_Å": 0.3}, {"top_eV": 0.64, "neighbours_at_the_top_Å": "O 2.21, O 2.22, O 2.23", "next_site_eV": 0.53, "neighbours_there_Å": "O 2.16, O 2.16, O 2.40", "guest_moves_Å": 1.6, "film's_largest_move_Å": 0.4}, {"top_eV": 0.69, "top_is": "the highest point of a pull or a band, as no saddle converged", "neighbours_at_the_top_Å": "O 2.13, O 2.31, O 2.34", "next_site_eV": 0.25, "neighbours_there_Å": "O 2.19, O 2.23, O 2.28, O 2.44", "guest_moves_Å": 1.4, "film's_largest_move_Å": 0.6, "lesser_sites_passed": 1}, {"top_eV": 0.9, "neighbours_at_the_top_Å": "O 2.17, O 2.19", "next_site_eV": 0.35, "neighbours_there_Å": "O 2.19, O 2.39, O 2.40", "guest_moves_Å": 3.5, "film's_largest_move_Å": 0.7}, {"top_eV": 0.95, "neighbours_at_the_top_Å": "O 2.22, O 2.55, O 2.73", "next_site_eV": 0.13, "neighbours_there_Å": "O 2.15, O 2.15, O 2.27, O 2.30", "guest_moves_Å": 4.6, "film's_largest_move_Å": 0.4, "lesser_sites_passed": 2}, {"top_eV": 0.97, "neighbours_at_the_top_Å": "O 2.21, O 2.35, O 2.37, O 2.47, O 2.68", "next_site_eV": 0.36, "neighbours_there_Å": "O 2.22, O 2.23, O 2.38, O 2.49", "guest_moves_Å": 2.7, "film's_largest_move_Å": 0.5}], "film's_bonds_changed_at_the_end": "none", "lasting_change_in_the_film_eV": 0.0}}, "cell 2": {"search": "198 pulls and 11 bands met 104 sites and 23 converged saddles, in 6,902 force calls, of which the last 3,963 gained little or nothing.", "barrier_eV": {"r²SCAN": 1.08, "r²SCAN+rVV10": 1.12, "PBEsol": 1.16, "HSE06": 0.95, "DD-PBE0": 0.95}, "r²SCAN": {"lowest_site": {"film's_bonds_changed": "none", "neighbours_Å": "O 2.15, O 2.23, O 2.24, O 2.28", "guest's_Bader_charge_e": 0.95, "cell's_moment_μB": 4.0, "guest's_Hirshfeld_moment_μB": 3.51, "highest_filled_level": {"over_the_film's_valence_edge_eV": 3.42, "share_on_the_guest": 0.89}, "film's_strain_energy_eV": 0.57, "atoms_within_3.6_Å_of_the_guest_xyz": "O -1.60 -1.04 -0.99; O 1.46 -1.48 -0.82; O 1.02 1.79 0.87; O -1.49 1.22 1.21; Si -0.41 2.45 1.40; O 2.57 -0.51 1.40; Si 2.87 -1.37 0.04; O -2.71 -1.11 1.35; Si -2.63 -1.89 -0.03; Si -1.58 -1.02 -2.65; Si -2.49 0.25 2.15; O -0.12 -1.60 -2.99; Si 1.15 -2.28 -2.24"}, "highest_top": {"distance_from_the_lowest_site_Å": 6.0, "film's_bonds_changed_since_then": "none", "neighbours_Å": "O 2.20, O 2.23, O 2.76", "guest's_Bader_charge_e": 0.93, "cell's_moment_μB": 4.0, "guest's_Hirshfeld_moment_μB": 3.68, "highest_filled_level": {"over_the_film's_valence_edge_eV": 3.1, "share_on_the_guest": 0.86}, "lowest_empty_level": {"over_the_film's_valence_edge_eV": 4.49, "share_on_the_guest": 0.73}, "film's_strain_energy_eV": 0.55, "atoms_within_3.6_Å_of_the_guest_xyz": "O 0.54 1.12 1.81; O -1.92 -0.98 0.57; O 1.03 2.55 -0.25; O -0.60 -2.61 -0.90; Si -2.10 -2.00 -0.71; Si 1.62 2.22 1.24; O -2.04 1.10 2.06; Si -0.67 1.02 2.93; O -2.38 -1.08 -1.98; Si -2.87 -0.24 1.72; O -1.64 1.40 -2.66; O 3.02 1.48 1.09"}, "hops": [{"top_eV": 0.94, "neighbours_at_the_top_Å": "O 2.16, O 2.32, O 2.68", "next_site_eV": 0.36, "neighbours_there_Å": "O 2.19, O 2.31, O 2.35, O 2.69, O 2.75", "guest_moves_Å": 3.3, "film's_largest_move_Å": 0.3, "lesser_sites_passed": 1}, {"top_eV": 0.54, "neighbours_at_the_top_Å": "O 2.23, O 2.24, O 2.28, O 2.71", "next_site_eV": 0.4, "neighbours_there_Å": "O 2.21, O 2.28, O 2.35, O 2.59", "guest_moves_Å": 0.3, "film's_largest_move_Å": 0.2, "lesser_sites_passed": 1}, {"top_eV": 0.78, "top_is": "the highest point of a pull or a band, as no saddle converged", "neighbours_at_the_top_Å": "O 2.06, O 2.24, O 2.63, O 2.73", "next_site_eV": 0.38, "neighbours_there_Å": "O 2.18, O 2.30, O 2.32", "guest_moves_Å": 0.4, "film's_largest_move_Å": 0.8}, {"top_eV": 0.74, "neighbours_at_the_top_Å": "O 2.23, O 2.28, O 2.30, O 2.71", "next_site_eV": 0.32, "neighbours_there_Å": "O 2.27, O 2.28, O 2.28, O 2.32", "guest_moves_Å": 1.9, "film's_largest_move_Å": 0.5}, {"top_eV": 1.08, "neighbours_at_the_top_Å": "O 2.20, O 2.23, O 2.76", "next_site_eV": 0.55, "neighbours_there_Å": "O 2.20, O 2.21, O 2.25", "guest_moves_Å": 2.3, "film's_largest_move_Å": 0.4}, {"top_eV": 0.95, "neighbours_at_the_top_Å": "O 2.20, O 2.25", "next_site_eV": 0.58, "neighbours_there_Å": "O 2.17, O 2.18, O 2.23", "guest_moves_Å": 3.9, "film's_largest_move_Å": 0.6, "lesser_sites_passed": 4}], "film's_bonds_changed_at_the_end": "none", "lasting_change_in_the_film_eV": 0.0}}}, "run_times": ["further relaxations at one charge, in r²SCAN at the searches' cutoff, in our DFT code, 2 runs (109 atoms): 142 to 144 s each on one H100.", "a stretch of the search for hops, in r²SCAN at the searches' cutoff, in our DFT code, 2 runs (109 atoms): 1,445 to 1,948 s each on one H100.", "single points in r²SCAN, with the search for lower states, in our DFT code, 6 runs (108 to 109 atoms): 165 to 1,495 s each on 8 vCPUs (AMD EPYC 9755).", "single points in r²SCAN, then r²SCAN+rVV10, then PBEsol, with the search for lower states, in our DFT code, 6 runs (109 atoms): 247 to 557 s each on 8 vCPUs (AMD EPYC 9755).", "single points in HSE06, then DD-PBE0, with the search for lower states, in our DFT code, 6 runs (109 atoms): 38 to 55 s each on one H100.", "relaxations of the film with the guest taken out, in r²SCAN at the searches' cutoff, in our DFT code, 2 runs (108 atoms): 206 to 243 s each on 4 vCPUs (AMD EPYC 9755).", "bands that could complete a lower chain, in r²SCAN at the searches' cutoff, in our DFT code (109 atoms): 91 s on one H100."]}